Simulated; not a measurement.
{"formula": "TlCd(NO2)3", "space_group": "R3", "property": "point defect", "of": {"defect": "O vacancy", "site": ["O", "9b", 0.1119, 0.3764, 0.4265]}, "method": {"name": "DD-RSH-CAM supercell at one k-point, with the atoms held where r²SCAN left them after a search in PBEsol, and corrected for its size", "program": "VASP 6.6.1, with our DFT code for the band gap and the permittivities, and pydefect 0.10.1 for the correction", "known_error": "Seven anion vacancies' levels were 0.2 eV from measured ones on average."}, "notes": ["Charges from +2 to −2 were calculated, in a supercell of 88 atoms whose images lie 10.7 Å apart. There, at one mean-value k-point, away from Γ, VASP relaxed eleven defect structures with PBEsol, and then, with r²SCAN, the best at each charge that the defect held. A relaxation stops, often at its first step in the second functional, once it is predicted to gain under 4 meV more in the first or 8 meV in the second, and that gain is counted. One that runs out of steps may have up to 50 meV left. The size correction (after Kumagai and Oba) uses a static permittivity of 10.5 to 10.8 by axis. Of two sites it is on the one that is lowest at a charge of +2, by 0.09 eV in PBEsol. Its other charges were started only there, and on another site its levels may differ.", "Each charge's spin was chosen at a k-point that splits degenerate levels, and in PBEsol unless another came close there, so a higher one may be the true one.", "The remaining notes are on the crystal's structure and ground state.", "The gap of an oxide of Zn, Cd, In or tetravalent Sn in r²SCAN is often half the real one.", "With spin–orbit coupling a gap in r²SCAN is usually too narrow, so it needn't be nearer the real one than the gap without."], "caution": "Some of these results are doubtful; see the notes after them.", "structure": {"cell": {"a": 7.615, "c": 9.151}, "sites": [["Tl", "3a", 0, 0, 0], ["Cd", "3a", 0, 0, 0.4758], ["N", "9b", 0.1699, 0.7814, 0.32], ["O", "9b", 0.0013, 0.7671, 0.2945], ["O", "9b", 0.1119, 0.3764, 0.4265]], "relaxed_in": "r²SCAN", "starting_structure": "a calculated one from the Materials Project"}, "values": {"host_band_gap_eV": 5.92, "stable_charges": [2, 1, 0, -1], "transition_levels": [{"charges": "+2/+1", "above_valence_band_eV": 0.18, "below_conduction_band_eV": 5.74}, {"charges": "+1/0", "above_valence_band_eV": 2.78, "below_conduction_band_eV": 3.15}, {"charges": "0/-1", "above_valence_band_eV": 4.67, "below_conduction_band_eV": 1.25}]}, "ground_state": {"method": "r²SCAN", "program": "our DFT code", "energy_above_hull_meV_per_atom": 106, "magnetic_order": "none"}, "notes_on_the_results": {"notes": ["VASP then ran DD-RSH-CAM on five of the defect's structures and on the perfect cell, with the atoms held. Those are the states that were stable in r²SCAN or might become so, and the hybrid hasn't tested any other charge. The valence-band top is the perfect cell's highest level, moved by r²SCAN's step from its k-point to the true top, and the gap of 5.9 eV is DD-RSH-CAM's by our DFT code. These values leave out spin–orbit coupling, which narrows the ground state's gap by 0.14 eV. DD-RSH-CAM's share of exact exchange falls from 100% at short range to 30% at long range, which is the inverse of the crystal's electronic permittivity, and is half way between at 0.4 Å.", "As the Fermi level rises through the gap, the defect's charge goes from +2 to +1, then 0, then −1. (+2/+1) lies 0.18 eV above the valence-band top and 5.74 eV below the conduction-band bottom. (+1/0) lies 2.78 eV above the valence-band top and 3.15 eV below the conduction-band bottom. (0/−1) lies 4.67 eV above the valence-band top and 1.25 eV below the conduction-band bottom.", "Counting from the valence-band top, the study from r²SCAN's energies, in HSE06's gap of 3.9 eV, has (+2/+1) at 0.11 eV; (+1/0) at 1.68 eV; (0/−1) at 3.21 eV. That puts (+2/+1) 3.74 eV, (+1/0) 2.17 eV and (0/−1) 0.64 eV below HSE06's conduction-band bottom.", "At a charge of +2, its nearest N (at first 1.24 Å away) moves about 0.2 Å outwards. At a charge of +1, with one unpaired electron and 94% of the atoms' spin on one N and one O, its nearest N (at first 1.24 Å away) moves about 0.05 Å inwards. At a charge of 0, with two unpaired electrons and 94% of the atoms' spin on one N and one O, its nearest N (at first 1.24 Å away) moves about 0.3 Å inwards. At a charge of −1, with one unpaired electron and 84% of the atoms' spin on two N and one O, its nearest N (at first 1.24 Å away) moves about 0.2 Å inwards.", "At a charge of +2, DD-RSH-CAM leaves a force of 4.9 eV/Å, net of any in the perfect cell, on an atom, so that state might gain up to some tenths of an eV by relaxing.", "That near the valence-band top, and at so high a charge, (+2/+1) may not lie in the gap at all, given the error of the correction for the cell's size.", "In the study in r²SCAN, the last hole at a charge of +2 is bound hardly more deeply, if at all, than one that traps itself in the perfect crystal, which gains 0.70 eV with its self-interaction avoided. So it may belong or pass to the host, and that charge may not be stable. In the study in r²SCAN, the last electron at a charge of −1 is bound hardly more deeply, if at all, than one that traps itself in the perfect crystal, which gains 1.03 eV with its self-interaction avoided. So it may belong or pass to the host, and that charge may not be stable. In our tests on nine oxides of Zn, Cd or main-group metals, DD-RSH-CAM's gap was always wider than the measured one, by 0.7 eV on average. So this gap may be too wide, and levels may lie nearer one edge or both than is given.", "The remaining notes are on the crystal's structure and ground state.", "Learned potentials relaxed some other structures of this formula and put them higher, and DFT didn't calculate them, so one may still be lower."]}, "run_times": {"this_property": ["Our DFT code, r²SCAN DFPT permittivity and Born charges with their ground state (11 atoms, 108 k-points, further k-points of its own for the field's response): 12 s on 16 vCPUs (AMD EPYC).", "Our DFT code, RPA@r²SCAN dielectric matrix at one q-point with its ground state (11 atoms, 4 k-points, 639 empty bands, 150 eV screening cutoff): 13 s on 16 vCPUs (Intel Xeon).", "Our DFT code, DD-RSH-CAM single point (11 atoms, 54 k-points): 40 s on 16 vCPUs (Intel Xeon).", "Our DFT code, DD-RSH-CAM's screened stand-in single point with band energies (11 atoms, 54 k-points, bands at 2 k-points): 62 s on 16 vCPUs (Intel Xeon).", "Our DFT code, r²SCAN single point (11 atoms, 250 k-points): 20 s on 4 vCPUs (Intel Xeon).", "Our DFT code, HSE06 single point with band energies (11 atoms, 54 k-points, bands at 2 k-points): 25 s on 16 vCPUs (AMD EPYC).", "Our DFT code, r²SCAN single point with band energies (11 atoms, 128 k-points, bands at 4 k-points): 13 s on 4 vCPUs (Intel Xeon).", "Our DFT code, r²SCAN DFPT Γ-point phonons, permittivity and Born charges with their ground state (11 atoms, 108 k-points, further k-points of its own for the field's response): 20 s on 16 vCPUs (AMD EPYC).", "pydefect, finite-size charge corrections, 17 runs: 2 to 3 s each on 4 vCPUs (AMD EPYC), summing to 46 s.", "Its runs, timed or not, include those on the perfect crystal, and the semilocal search for the defect's structures."]}}